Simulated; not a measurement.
{"formula": "K2Sc2NpSe6", "space_group": "C2/m", "property": "effective masses", "method": {"name": "r²SCAN+rVV10 without spin–orbit coupling or phonons, as the bare bands' conductivity masses, averaged over each edge's carriers at 300 K", "program": "The DFT code and BoltzTraP2 26.3.1"}, "notes": ["A carrier's mass is the harmonic mean over directions.", "The distance to the next band is the least at one k-point, among the states within 0.1 eV of the edge.", "The moments are held in their order, which a real crystal may have lost at 300 K. Another order, even of nearly the same energy, can halve or double a heavy mass.", "Values are capped at 50 mₑ. A heavier mass is only rough, and the interpolation's noise can make it far too light.", "In reality an actinide's 5f bands are much changed by spin–orbit coupling and by correlation, which are left out, so the figures for any edge that is made of them are only a rough guide.", "The remaining notes are on the crystal's structure and ground state.", "A partly filled 5f shell has several states in r²SCAN, and a calculation can end in one that is up to 0.1 eV per atom above the lowest, with another gap and another ranking of the magnetic orders.", "The ground state's moments on neptunium are the spins alone, without the orbital moments that spin–orbit coupling brings. The real moments on neptunium, and their order, may be quite different, or they may vanish.", "r²SCAN puts the filled 5f levels of neptunium too high and the empty ones too low, so the real gap may be much wider than r²SCAN's.", "With spin–orbit coupling a gap in r²SCAN+rVV10 is usually too narrow, so it needn't be nearer the real one than the gap without.", "r²SCAN+rVV10 can choose the wrong magnetic order, or give one to a crystal that really has none."], "caution": "Some of these results are doubtful; see the notes after them.", "structure": {"cell": {"a": 6.885, "b": 11.993, "c": 8.014, "beta": 106.52}, "sites": [["K", "4g", 0, 0.1649, 0], ["Sc", "4h", 0, 0.333, 0.5], ["Np", "2c", 0, 0, 0.5], ["Se", "4i", 0.279, 0, 0.3019], ["Se", "8j", 0.2367, 0.1711, 0.6978]], "relaxed_in": "r²SCAN+rVV10", "starting_structure": "a calculated one from the Alexandria database"}, "values": {"electron_mass_mₑ": 3.9, "electron_masses_by_direction_mₑ": {"along b": 1.9, "along a": 4.0, "normal to the ab plane": "over 50"}, "electron_density_of_states_mass_mₑ": 5.5, "effective_density_of_conduction_states_at_300_K_per_cm3": 3.3e+20, "distance_to_the_next_conduction_band_of_its_spin_eV": 0.0, "hole_mass_mₑ": 5.5, "hole_masses_by_direction_mₑ": {"along a": 2.9, "along b": 5.2, "normal to the ab plane": "over 50"}, "hole_density_of_states_mass_mₑ": 7.0, "effective_density_of_valence_states_at_300_K_per_cm3": 4.7e+20, "distance_to_the_next_valence_band_of_its_spin_eV": 0.03}, "ground_state": {"method": "r²SCAN+rVV10", "program": "dft", "energy_above_hull_meV_per_atom": 8, "magnetic_order": "antiferromagnetic"}, "notes_on_the_results": {"notes": ["Electrons: 1.92 mₑ along b, 3.97 along a and 270 normal to the ab plane, with a harmonic mean of 3.86. Their density-of-states mass, with all bands and valleys, is 5.54 mₑ. At the edge's own wavevector, the next band of its spin lies 0.09 eV higher. Among the states within 0.1 eV of the edge, that vertical distance falls to zero.", "Holes: 2.87 mₑ along a, 5.24 along b and 500 normal to the ab plane, with a harmonic mean of 5.55. Their density-of-states mass, with all bands and valleys, is 7.02 mₑ. At the edge's own wavevector, the next band of its spin lies 0.11 eV lower. Among the states within 0.1 eV of the edge, that vertical distance falls to about 0.03 eV.", "The magnetic cell is twice as large as the crystal's primitive cell. That folds the bands, so the next band can be the same one, brought from another wavevector.", "The remaining notes are on the crystal's structure and ground state.", "The ground state's band edges weren't searched for again with spin–orbit coupling, so its gap with that may be too wide."], "on_the_method": {"known_error": "We have no test on magnets or on bands as narrow as its electrons' and holes', whose masses depend strongly on the functional, and whose real carriers often hop as small polarons."}}, "run_times": {"this_property": ["r²SCAN+rVV10 single point with band energies, 6 runs (22 atoms, 60 k-points, spin-polarised): from 84 s (bands at 1 k-point) to 8.3 min (bands at 320 k-points) on 16 vCPUs, summing to 23 min.", "BoltzTraP2, band interpolation and Boltzmann transport (22 atoms, 22 bands, 475 irreducible k-points): 7 s on 4 vCPUs (AMD EPYC).", "Together these used 6.2 vCPU-hours."]}}